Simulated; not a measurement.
{"formula": "Sc5HfNi6", "space_group": "Immm", "property": "Bader charges", "method": {"name": "r²SCAN, with Bader's analysis of the density", "program": "our DFT code", "known_error": "In our tests on over 100 crystals, our DFT code's and VASP's mean charges of an element differed by 0.01 e in the median, and by about 0.3 e at most, in perchlorates, where our DFT code's match a calculation with all the electrons."}, "notes": ["Sites are numbered by element in the order of the structure's list, and are given only where an element's atoms differ by 0.05 e or more.", "A Bader charge is not an oxidation state: in a salt it's usually smaller, and in an alloy it also counts how the atoms share the space.", "Our own script averages the atoms' charges, and gives any maximum of the density on a bond between two like atoms of a non-metal or metalloid to those atoms.", "Electrons between the atoms, as in an electride, count as an atom's unless the density has a maximum there.", "The values leave out spin–orbit coupling."], "structure": {"cell": {"a": 4.453, "b": 6.306, "c": 13.386}, "sites": [["Sc", "2a", 0, 0, 0], ["Sc", "4i", 0, 0, 0.3299], ["Sc", "4j", 0.5, 0, 0.1655], ["Hf", "2d", 0.5, 0, 0.5], ["Ni", "4h", 0, 0.2363, 0.5], ["Ni", "8l", 0, 0.2565, 0.1618]], "relaxed_in": "r²SCAN", "starting_structure": "a calculated one from the Alexandria database"}, "values": {"mean_charges_e": {"Sc": 1.49, "Hf": 1.39, "Ni": -1.48}, "charges_of_unlike_sites_e": {"Ni1": -1.43, "Ni2": -1.5}, "mean_basin_volumes_Å3": {"Sc": 10.9, "Hf": 14.2, "Ni": 19.9}}, "ground_state": {"method": "r²SCAN", "program": "our DFT code", "energy_above_hull_meV_per_atom": 9, "magnetic_order": "none"}, "run_times": {"this_property": ["Our DFT code, r²SCAN single point with Bader charges (12 atoms, 480 k-points): 20 s on 16 vCPUs (AMD EPYC)."]}}